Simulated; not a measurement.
{"material": "amorphous Ti₅₅Bi₄₅ oxide", "nominal_atomic_percent": {"Bi": 16.22, "O": 63.96, "Ti": 19.82}, "how_its_cells_were_made": "The learned potential PET-MAD-S 1.6 cooled 6 melts of about 99 atoms (starting temperature 3400 to 3800 K) at 75 to 83 K/ps, with its pressure corrected to DFT's, to 45% of their starting temperature, and then to 300 K in a few ps. VASP, in r²SCAN+rVV10 without spin, then relaxed each glass's atoms and volume at 0 K. Springs kept the hot anions from pairing. So fast a quench leaves more disorder than a real glass has, and the composition may really crystallise or unmix.", "cell": "Number 6 of 6. One cell's values scatter about the glass's.", "atoms_in_the_cell": {"Bi": 16, "O": 64, "Ti": 20}, "structure": {"method": "A learned potential's quench, last relaxed in r²SCAN+rVV10 by our DFT code.", "cubic_cell_side_angstrom": 11.064, "positions_angstrom": {"Bi": [[1.71, 7.07, 4.1], [1.99, 6.61, 10.81], [3.48, 2.46, 4.02], [9.02, 0.7, 10.78], [8.35, 7.02, 5.15], [1.49, 0.26, 9.95], [3.96, 10.79, 1.76], [6.42, 3.08, 1.07], [3.9, 3.88, 10.0], [8.66, 10.59, 7.49], [8.72, 5.92, 1.68], [6.04, 10.34, 5.16], [3.89, 8.66, 7.87], [6.96, 6.05, 8.41], [10.61, 4.08, 10.54], [7.05, 8.93, 1.81]], "O": [[1.2, 11.02, 1.42], [8.66, 5.14, 3.63], [9.73, 0.2, 1.84], [8.39, 0.21, 4.28], [1.49, 0.79, 6.72], [1.56, 2.57, 2.53], [2.04, 6.3, 2.07], [8.22, 4.18, 0.69], [10.84, 8.74, 0.27], [8.25, 3.45, 5.37], [7.61, 1.23, 1.18], [4.97, 8.59, 5.65], [5.18, 6.86, 7.5], [9.94, 2.49, 3.07], [5.0, 1.68, 8.87], [0.72, 8.89, 8.63], [6.66, 3.91, 7.77], [3.89, 8.06, 10.02], [5.87, 10.09, 3.07], [10.02, 5.31, 5.94], [0.09, 10.88, 3.95], [7.19, 1.55, 7.09], [10.44, 8.02, 5.08], [3.3, 0.63, 10.9], [1.64, 4.39, 0.19], [9.1, 4.55, 8.39], [5.56, 10.6, 0.2], [0.59, 4.21, 7.9], [4.01, 6.93, 3.81], [9.9, 1.73, 8.0], [10.84, 1.97, 0.3], [6.91, 7.47, 10.17], [2.18, 3.09, 6.42], [1.35, 8.7, 2.77], [7.96, 9.26, 5.68], [9.77, 7.51, 7.68], [9.08, 9.54, 9.32], [10.44, 10.13, 6.4], [1.81, 9.02, 5.81], [0.53, 4.8, 3.81], [10.77, 6.33, 9.71], [1.74, 2.13, 8.95], [3.33, 4.35, 2.8], [4.35, 1.22, 6.34], [7.4, 7.56, 3.35], [3.29, 5.7, 5.96], [10.66, 5.05, 1.41], [7.14, 2.68, 3.06], [2.79, 5.45, 9.02], [9.59, 8.99, 2.92], [3.95, 5.75, 0.48], [3.12, 10.88, 8.53], [1.06, 6.6, 7.04], [5.66, 5.26, 9.89], [5.51, 3.2, 5.22], [5.95, 4.9, 2.54], [3.95, 3.55, 7.82], [10.78, 2.63, 5.58], [2.83, 0.19, 4.21], [5.4, 7.55, 1.46], [6.32, 5.74, 5.23], [5.52, 9.9, 8.4], [4.54, 1.66, 2.35], [7.94, 2.31, 9.76]], "Ti": [[10.04, 4.0, 4.62], [3.13, 1.64, 7.59], [10.45, 5.69, 7.69], [4.84, 6.7, 5.58], [1.43, 4.52, 2.2], [0.44, 2.38, 7.17], [0.04, 9.55, 1.94], [0.25, 1.42, 2.04], [4.81, 0.04, 9.64], [8.52, 1.37, 2.91], [4.4, 5.84, 2.36], [10.39, 8.25, 9.56], [8.27, 2.86, 8.11], [5.67, 2.55, 7.0], [0.3, 8.28, 6.79], [5.26, 7.05, 10.75], [9.67, 9.85, 4.55], [1.49, 10.75, 5.21], [2.42, 4.78, 7.26], [6.93, 4.05, 4.37]]}}, "density": {"method": "The volume that VASP's r²SCAN+rVV10 gave after the learned potential's quench.", "known_error": "It was 4% from the measured density (root mean square) in 45 oxide glasses and dense films.", "g_per_cm3": 6.53}, "thermal_conductivity": {"method": "Calculated by the harmonic theory of Allen and Feldman, in r²SCAN+rVV10 without spin, by our plane-wave PAW DFT code. That relaxed the cell's atoms again at its volume, to 0.003 eV/Å, and found its force constants by perturbation theory, at 500 eV and Γ. They were interpolated to 4×4×4 wavevectors, with the long-ranged forces of the Born charges. A mode's diffusivity sums its couplings to the others by the heat flux, and we gave that sum's delta function a Gaussian's standard deviation of 1 meV, which is four spacings of the lower half of the modes. The modes have Bose–Einstein statistics, and the structure is frozen at every temperature. Anharmonicity, the long free paths of sound waves, any electrons' heat and a film's interfaces are left out.", "known_error": "It usually reads low, and it failed its check on films. For about 55 bulk oxide glasses at room temperature, it gave a median 0.8 of the measured value, and 0.65 to 1.1 for eight in ten. About a quarter of those were measured as diffusivities, which we multiplied by our own heat capacities. For 19 oxide and nitride films the median was 0.8 too, but that range was 0.5 to 1.6, and it predicted the changes between one laboratory's films no better than assuming none. In–Zn and In–Ga–Zn oxides read 0.45 to 0.75, and no oxide of Hf or Zr could be checked. Other temperatures are nearly unchecked, and the cold values can be much lower still, as Si₃N₄'s was at 100 K.", "at_300_k_w_per_m_k": 0.753, "along_x_y_and_z_at_300_k_w_per_m_k": [0.747, 0.72, 0.794], "by_temperature_w_per_m_k": {"100 K": 0.347, "150 K": 0.499, "200 K": 0.613, "250 K": 0.695, "300 K": 0.753, "400 K": 0.826, "500 K": 0.867, "600 K": 0.891}}, "dielectric_response": {"method": "Perturbation theory in r²SCAN+rVV10 by our DFT code, on a shifted 2×2×2 mesh, with the ions' part from the harmonic modes at Γ. One soft mode can dominate that part in a cell.", "known_error": "These weren't themselves checked against measurements. In 356 oxide cells both constants were a median 2% above those of a method in VASP, whose static constant erred by about 25% against measured oxides. That one was 1.6 to 1.8 times too high for five of nine films with much La or Zr, and only 0.4 to 0.6 of the four highest measured constants, those of Nb₂O₅, SrTa₂O₆, LaLuO₃ and a bismuth borate.", "electronic_dielectric_constant": 5.57, "static_dielectric_constant": 33.9, "mean_born_charges_e": {"Bi": 4.34, "O": -2.68, "Ti": 5.1}}, "run_times": ["r²SCAN+rVV10 relaxation, perturbation theory with a field and Allen–Feldman sums in our DFT code (100 atoms): 708 s on 16 vCPUs (AMD EPYC)."]}